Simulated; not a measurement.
{"formula": "FeCo2", "space_group": "P4/mmm", "property": "optical response and colour of a metal", "method": {"name": "r²SCAN", "program": "dft", "known_error": "In our tests on 21 metals, its reflectance near 633 nm missed the measured one by 4 percentage points in the median, but by 19 to 28 in copper, TiN and AuAl₂, and in an earlier test by 38 in VN."}, "notes": ["The spectrum is that of independent particles, without local fields or spin–orbit coupling. The free electrons' damping isn't calculated, but taken as 0.1 eV. The transitions between bands are smeared by 0.1 eV, and their lifetimes, which would smooth peaks and dips, are left out.", "A reflectance is a flat surface's at normal incidence, and the colour is that of its mirror reflection in daylight. They and ε are means over polarisations. The film is free-standing and has that mean ε, and the sunlight is AM1.5G. The sphere is far smaller than the wavelength, and a value for a range is a mean over photon energy. The dip is the lowest clear local minimum from 390 to 750 nm, and its place is only rough.", "These are the figures of the magnetic order that is given, and can change much with that order. The plasma energy and colour can be far off if the moments are false.", "The lowest plasmon is taken as the first energy at which ε₁ rises through zero with an ε₂ under 2, or under 5 if that zero is sharp. The strongest peak of energy loss can lie far higher. Over 8 eV ε₁ often grazes zero, so the plasmon can be many eV wide, and another zero could have counted. Its energy hasn't been tested against measurement.", "The remaining notes are on the crystal's structure and ground state.", "r²SCAN puts the magnetic metals Cr, Fe and Co too low in energy beside many of their compounds, so one that has been made can seem unstable, most of all where that element is among its competing phases.", "r²SCAN can give a metal moments that are too large, or that the real one lacks, and can choose the wrong order."], "values": {"unscreened_plasma_energy_of_free_electrons_eV": 7.19, "least_unscreened_plasma_energy_over_polarisations_eV": 6.99, "polarisation_of_plasmon_and_onset": "none, as they are those of the mean ε", "lowest_plasmon_eV": 15.75, "interband_onset_eV": null, "reflectance_percent": {"450 nm": 51, "550 nm": 50, "633 nm": 51, "650 nm": 52}, "permittivity_at_633_nm": {"ε1": -1.2, "ε2": 16}, "dip_in_reflectance": {"wavelength_nm": 510, "reflectance_percent": 48}, "interband_ε2": {"0.5 eV": 30, "0.75 eV": 23, "1 eV": 19, "1.25 eV": 11, "1.5 eV": 12, "2 eV": 15, "3 eV": 20, "5 eV": 4.5}, "plasmonic_quality_−ε1/ε2_at_633_nm": 0.08, "colour_CIELAB": {"L*": 76, "a*": 3, "b*": -1, "C*": 3}, "sunlight_absorbed_by_an_opaque_piece_percent": 35, "daylight_through_a_10_nm_film_percent": 27, "width_of_hyperbolic_range_eV": 0.0, "absorption_of_a_small_sphere_in_water_um2_per_um3": {"400 to 700 nm": 14, "700 to 1350 nm": 6.2}, "mean_interband_ε2_from_800_to_2500_nm": 17}, "structure": {"cell": {"a": 2.822, "c": 8.485}, "sites": [["Fe", "2g", 0, 0, 0.332], ["Co", "1a", 0, 0, 0], ["Co", "1d", 0.5, 0.5, 0.5], ["Co", "2h", 0.5, 0.5, 0.1662]], "relaxed_in": "r²SCAN", "starting_structure": "a calculated one from the Alexandria database"}, "ground_state": {"method": "r²SCAN", "program": "dft", "energy_above_hull_meV_per_atom": 11, "magnetic_order": "ferromagnetic"}, "notes_on_the_results": {"notes": ["The free electrons' plasma energy is 7.19 eV (7.3 across c and 7.0 along c). The mean ε₁ first rises through zero at 2.17 eV, but with an ε₂ of 16 that is too damped to count as a plasmon. The lowest zero that is sharp, or has little loss, is the plasmon at 15.75 eV.", "Up to 8 eV, the mean ε₂ of the transitions between bands has local peaks of 20 at 3.3 eV and 7.4 at 7.3 eV. It is already over 1 at 0.3 eV, the lowest energy that is looked at, so no onset is given. A clear window, in which it stays under 1 just above the plasmon, is looked for only where the plasmon lies under 5 eV.", "The absorption of a small sphere of it in water has no strong, clear peak between 0.5 and 5 eV, but rises to 107 μm² per μm³ by 5 eV. The sphere's plasmon needs ε₁ near −3.5 and a small ε₂.", "From 2.04 eV to 2.23 eV, ε₁ is negative for one polarisation and positive for another. But to count as hyperbolic it has to be larger in size than ε₂ in both, and no such range is 0.05 eV wide. Within that stretch it comes nearest at 2.13 eV, where ε is −0.56 + 16i across c and 0.59 + 17i along c."]}, "run_times": {"this_property": ["r²SCAN single point with independent-particle optics (6 atoms, 1,296 k-points, 324-point k-mesh for the optics, 113 bands, k·p interpolation between the k-points, spin-polarised): 2.5 min on 4 vCPUs (AMD EPYC)."]}}